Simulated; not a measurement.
{"formula": "Cr3PtP4", "space_group": "Pm", "property": "Bader charges", "method": {"name": "r²SCAN, with Bader's analysis of the density", "program": "our DFT code", "known_error": "In our tests on over 100 crystals, our DFT code's and VASP's mean charges of an element differed by 0.01 e in the median, and by about 0.3 e at most, in perchlorates, where our DFT code's match a calculation with all the electrons."}, "notes": ["Sites are numbered by element in the order of the structure's list, and are given only where an element's atoms differ by 0.05 e or more.", "A Bader charge is not an oxidation state: in a salt it's usually smaller, and in an alloy it also counts how the atoms share the space.", "Our own script averages the atoms' charges, and gives any maximum of the density on a bond between two like atoms of a non-metal or metalloid to those atoms.", "Electrons between the atoms, as in an electride, count as an atom's unless the density has a maximum there.", "The values leave out spin–orbit coupling.", "The remaining notes are on the crystal's structure and ground state.", "r²SCAN puts the magnetic metals Cr, Fe and Co too low in energy beside many of their compounds, so one that has been made can seem unstable, most of all where that element is among its competing phases.", "r²SCAN can give a metal moments that are too large, or that the real one lacks, and can choose the wrong order.", "r²SCAN's large moments on Cr made several metals' volumes over 5% too large in our tests."], "values": {"mean_charges_e": {"Cr": 0.99, "Pt": -0.32, "P": -0.67}, "charges_of_unlike_sites_e": {"Cr1": 1.04, "Cr2": 0.92, "Cr3": 1.03, "P1": -0.52, "P2": -0.63, "P3": -0.81, "P4": -0.71}, "mean_basin_volumes_Å3": {"Cr": 9.6, "Pt": 17.3, "P": 16.4}}, "structure": {"cell": {"a": 5.372, "b": 3.475, "c": 5.988, "beta": 90.5}, "sites": [["Cr", "1a", 0, 0, 0], ["Cr", "1a", 0.4998, 0, 0.0855], ["Cr", "1b", 0.519, 0.5, 0.4859], ["Pt", "1b", 0.017, 0.5, 0.5888], ["P", "1a", 0.3225, 0, 0.7172], ["P", "1a", 0.8052, 0, 0.3609], ["P", "1b", 0.2253, 0.5, 0.1975], ["P", "1b", 0.6879, 0.5, 0.8705]], "relaxed_in": "r²SCAN", "starting_structure": "a guess, made by putting other elements into another crystal's structure, and relaxing or resizing it with learned potentials"}, "ground_state": {"method": "r²SCAN", "program": "our DFT code", "energy_above_hull_meV_per_atom": 122, "magnetic_order": "ferrimagnetic"}, "run_times": {"this_property": ["Our DFT code, r²SCAN single point with Bader charges (8 atoms, 792 k-points, spin-polarised): 46 s on 16 vCPUs (AMD EPYC)."]}}